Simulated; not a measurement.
{"formula": "CeC2", "space_group": "I4/mmm", "property": "relaxed structure and ground state", "method": {"name": "PBEsol", "program": "dft", "in_general": "The crystal is relaxed with density functional theory in a plane-wave PAW code, using PBEsol, a GGA functional, with spin. DFT starts from a learned potential's guess (PET-MAD or PET-OMat) where that lies near the starting structure, and from the starting structure too where the guess goes far. A few collinear magnetic orders are tried wherever a moment survives, and the relaxation keeps the starting symmetry unless such an order lowers it. All this is at 0 K, for perfectly ordered crystals, without zero-point energy, spin–orbit coupling, a Hubbard U or long-range dispersion forces."}, "notes": ["Ce's 4f electrons are in the valence. Functionals often place such levels poorly, and we haven't tested PBEsol on them."], "values": {"volume_Å3_per_atom": 14.31, "density_g_per_cm3": 6.35, "formation_energy_eV_per_atom": -0.12, "band_gap_eV": 0.0, "magnetic_order": "none"}, "structure": {"cell": {"a": 3.706, "c": 6.252}, "sites": [["Ce", "2a", 0, 0, 0], ["C", "4e", 0, 0, 0.395]], "relaxed_in": "PBEsol", "starting_structure": "a measured one from the Crystallography Open Database", "before_relaxation": {"space_group": "I4/mmm", "cell": {"a": 3.875, "c": 6.477}, "sites": [["Ce", "2a", 0, 0, 0], ["C", "4e", 0, 0, 0.4011]]}}, "measured": ["Measured at an unlisted temperature: a = 3.875 Å and c = 6.477 Å (Atoji, Journal of Chemical Physics 46, 1891, 1967; COD 1528322). The relaxed volume is 11.7% smaller. In the measured cell, the relaxed fractional coordinates put every atom within 0.04 Å of its measured place. One C atom's nearest C in the measured crystal lies at 1.28 Å, and in the relaxed one those two lie 1.31 Å apart. Either the calculation or the measurement may be at fault, since published coordinates are often much less sure than the cell."], "notes_on_the_results": {"notes": ["Relaxed CeC₂: space group I4/mmm, 3 atoms in the primitive cell, 14.31 Å³ per atom, 6.35 g/cm³", "Neighbours: Ce has 10 C (2 at 2.47 and 8 at 2.70 Å) and 4 Ce at 3.71 Å. C has 1 C at 1.31 Å and 5 Ce (1 at 2.47 and 4 at 2.70 Å).", "Formation energy: −0.120 eV per atom, from fcc Ce (space group Fm-3m) and graphite (space group P6_3/mmc).", "Magnetism: no moments. No lower state came from starting with parallel or opposed spins.", "Band gap (PBEsol): none, so it is a metal. The density of states at the Fermi level, averaged over about 0.1 eV, is 1.09 per eV per atom."]}, "run_times": {"this_calculation": ["PBEsol single point, 10 runs: from 2 s (3 atoms, 800 k-points, light settings) to 39 s (6 atoms, 500 k-points, spin-polarised, light settings) on 4 vCPUs (Intel Xeon), summing to 1.8 min.", "PBEsol relaxation, 2 runs (3 atoms): 8 s (800 k-points, 6 steps) and 30 s (5,488 k-points, 5 steps) on 4 vCPUs (Intel Xeon).", "PBEsol single point with band energies (3 atoms, 1,024 k-points, bands at 399 k-points): 8 s on 4 vCPUs (Intel Xeon).", "Together these used 10 vCPU-minutes."]}}